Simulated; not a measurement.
{"formula": "Zr2TiPd9", "space_group": "P4/mmm", "property": "relaxed structure and formation energy", "method": {"name": "r²SCAN", "program": "dft", "known_error": "On alloys and other crystals with few anions or none in our tests, it missed measured formation enthalpies by 0.05 eV per atom and volumes by 1.5% on average. Its competing phases and elements may have used any of our builds. Put on one zero, their energies agreed within 0.13 meV per atom in nine of ten, but about one magnetic run in fifty ended in another state."}, "notes": ["A learned potential took the relaxation's first steps, and DFT finished it. No distortion of lower symmetry was looked for, except any that an order of spins or orbitals brings, so the crystal may be unstable against one.", "The hull is built from a list of measured and predicted phases of these elements, in the same method. Most of those were relaxed by a learned potential and then loosely by DFT, which in a few left the potential's cell as it was.", "In our tests the cohesive energies of 22 transition metals missed by 0.4 eV per atom on average, and a compound carries its elements' errors in proportion.", "The states at the Fermi level are averaged over about 0.1 eV.", "A label such as Pd1 counts that element's sites, in the structure's order.", "The formation energy is relative to ω-Zr (lower in r²SCAN than its usual form), ω-Ti (lower in r²SCAN than its usual form) and fcc Pd (ferromagnetic in r²SCAN, unlike the real metal; the moments lower that metal by about 10 meV per Pd atom).", "Our list of phases has no other structure of this formula, so none was compared."], "caution": "Some of these results are doubtful; see the notes after them.", "structure": {"cell": {"a": 3.967, "c": 11.882}, "sites": [["Zr", "2g", 0, 0, 0.3296], ["Ti", "1a", 0, 0, 0], ["Pd", "1c", 0.5, 0.5, 0], ["Pd", "2e", 0, 0.5, 0.5], ["Pd", "2h", 0.5, 0.5, 0.3311], ["Pd", "4i", 0, 0.5, 0.1616]], "relaxed_in": "r²SCAN", "before_relaxation": {"source": "a calculated one from the Alexandria database", "space_group": "P4/mmm", "cell": {"a": 4.003, "c": 11.984}, "sites": [["Zr", "2g", 0, 0, 0.3293], ["Ti", "1a", 0, 0, 0], ["Pd", "1c", 0.5, 0.5, 0], ["Pd", "2e", 0, 0.5, 0.5], ["Pd", "2h", 0.5, 0.5, 0.3307], ["Pd", "4i", 0, 0.5, 0.1611]]}}, "values": {"formation_energy_eV_per_atom": -0.765, "energy_above_hull_meV_per_atom": 19, "cohesive_energy_eV_per_atom": 5.18, "band_gap_eV": 0.0, "states_at_fermi_level_per_eV_per_atom": 0.19, "unenhanced_sommerfeld_coefficient_mJ_per_K2_per_mol_of_atoms": 0.45, "density_g_per_cm3": 10.55, "volume_Å3_per_atom": 15.58, "magnetic_order": "ferromagnetic", "kind_of_order_is_decided_in_this_method": false, "net_moment_μB_per_formula_unit": 0.33, "dimensions_of_bonding": 3, "is_polar": false, "nearest_neighbours_Å": {"Pd–Pd": 2.76, "Ti–Pd": 2.76, "Zr–Pd": 2.81}, "neighbours": {"Zr": "12 Pd (8 at 2.81 and 4 at 2.83 Å) [cuboctahedron]", "Ti": "12 Pd (8 at 2.76 and 4 at 2.81 Å) [cuboctahedron]", "Pd1": "8 Pd at 2.76 Å and 4 Ti at 2.81 Å [cuboctahedron]", "Pd2": "8 Pd (4 at 2.81 and 4 at 2.82 Å) and 4 Zr at 2.83 Å [cuboctahedron]", "Pd3": "4 Zr at 2.81 Å and 8 Pd (4 at 2.82 and 4 at 2.83 Å) [cuboctahedron]", "Pd4": "2 Ti at 2.76 Å, 8 Pd (2 at 2.76, 4 at 2.81 and 2 at 2.83 Å) and 2 Zr at 2.81 Å [cuboctahedron]"}, "shortest_distances_of_other_pairs_Å": {"Zr–Ti": 3.92, "Zr–Zr": 3.97, "Ti–Ti": 3.97}, "lowest_mixture_of_other_formulas": [{"formula": "ZrPd3", "space_group": "P6_3/mmc", "share_of_atoms": 0.667, "formation_energy_eV_per_atom": -0.847, "structure_is_from": "the Materials Project"}, {"formula": "TiPd3", "space_group": "P6_3/mmc", "share_of_atoms": 0.333, "formation_energy_eV_per_atom": -0.658, "structure_is_from": "the Materials Project"}], "energy_above_that_mixture_meV_per_atom": 19}, "notes_on_the_results": {"notes": ["The magnetic order is undecided, since the lowest states are too close to rank with confidence. DFT often gives a metal weak moments that the real one lacks, so this one's may not be real."]}, "run_times": {"relaxation_and_ground_state": ["The learned potential PET-MAD, first guess at the structure, which DFT may not use (12 atoms): 17 s on 4 vCPUs (AMD EPYC).", "r²SCAN single point, 6 runs (12 atoms): from 8 s (243 k-points, light settings) to 17 s (256 k-points, spin-polarised, light settings) on 4 vCPUs (AMD EPYC), summing to 78 s.", "r²SCAN single point, 6 runs (spin-polarised): from 8 s (24 atoms, 100 k-points, light settings) to 95 s (24 atoms, 324 k-points) on 16 vCPUs, summing to 2.6 min.", "r²SCAN relaxation, 2 runs (12 atoms, 196 k-points, spin-polarised, 4 steps): 16 to 22 s each on 16 vCPUs (Intel Xeon).", "r²SCAN single point, 2 runs (24 atoms, 128 k-points, spin-polarised, light settings): 89 to 92 s each on 16 vCPUs (Intel Xeon).", "r²SCAN single point with band energies (12 atoms, 648 k-points, bands at 126 k-points, spin-polarised): 59 s on 16 vCPUs (Intel Xeon).", "Together these used 2.0 vCPU-hours."]}}